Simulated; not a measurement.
{"formula": "Na3La2NpSe6", "space_group": "C2/m", "property": "effective masses", "method": {"name": "r²SCAN+rVV10 without spin–orbit coupling or phonons, as the bare bands' conductivity masses, averaged over each edge's carriers at 300 K", "program": "The DFT code and BoltzTraP2 26.3.1"}, "notes": ["A carrier's mass is the harmonic mean over directions.", "The distance to the next band is the least at one k-point, among the states within 0.1 eV of the edge.", "The moments are held in their order, which a real crystal may have lost at 300 K. Another order, even of nearly the same energy, can halve or double a heavy mass.", "Values are capped at 50 mₑ. A heavier mass is only rough, and the interpolation's noise can make it far too light.", "In reality an actinide's 5f bands are much changed by spin–orbit coupling and by correlation, which are left out, so the figures for any edge that is made of them are only a rough guide.", "The remaining notes are on the crystal's structure and ground state.", "A partly filled 5f shell has several states in r²SCAN, and a calculation can end in one that is up to 0.1 eV per atom above the lowest, with another gap and another ranking of the magnetic orders.", "The ground state's moments on neptunium are the spins alone, without the orbital moments that spin–orbit coupling brings. The real moments on neptunium, and their order, may be quite different, or they may vanish.", "r²SCAN puts the filled 5f levels of neptunium too high and the empty ones too low, so the real gap may be much wider than r²SCAN's.", "r²SCAN+rVV10 can choose the wrong magnetic order, or give one to a crystal that really has none."], "caution": "Some of these results are doubtful; see the notes after them.", "structure": {"cell": {"a": 7.475, "b": 12.947, "c": 7.274, "beta": 110.04}, "sites": [["Na", "2a", 0, 0, 0], ["Na", "4g", 0, 0.3332, 0], ["La", "4h", 0, 0.1666, 0.5], ["Np", "2d", 0, 0.5, 0.5], ["Se", "4i", 0.2521, 0, 0.7401], ["Se", "8j", 0.2444, 0.336, 0.7412]], "relaxed_in": "r²SCAN+rVV10", "starting_structure": "a calculated one from the Alexandria database"}, "values": {"electron_mass_mₑ": 0.59, "electron_masses_by_direction_mₑ": {"at 3° from a": 0.56, "along b": 0.57, "at 3° from the normal to the ab plane": 0.65}, "electron_density_of_states_mass_mₑ": 1.4, "effective_density_of_conduction_states_at_300_K_per_cm3": 4.3e+19, "distance_to_the_next_conduction_band_of_its_spin_eV": 0.21, "hole_mass_mₑ": 11, "hole_masses_by_direction_mₑ": {"along b": 5.7, "along a": 12, "normal to the ab plane": "over 50"}, "hole_density_of_states_mass_mₑ": 9.4, "effective_density_of_valence_states_at_300_K_per_cm3": 7.2e+20, "distance_to_the_next_valence_band_of_its_spin_eV": 0.0}, "ground_state": {"method": "r²SCAN+rVV10", "program": "dft", "energy_above_hull_meV_per_atom": 0, "magnetic_order": "antiferromagnetic"}, "notes_on_the_results": {"notes": ["Holes: 5.74 mₑ along b, 12.1 along a and 210 normal to the ab plane, with a harmonic mean of 11.5. Their density-of-states mass, with all bands and valleys, is 9.41 mₑ. At the edge's own wavevector, the next band of its spin lies 0.04 eV lower. Among the states within 0.1 eV of the edge, that vertical distance falls to zero.", "The magnetic cell is twice as large as the crystal's primitive cell. That folds the bands, so the next band can be the same one, brought from another wavevector.", "The remaining notes are on the crystal's structure and ground state.", "The spins lie 7.3 Å or more apart and hardly couple, so they would be paramagnetic at all but the lowest temperatures."], "on_the_method": {"known_error": "We have no test on magnets or on bands as narrow as its holes', whose masses depend strongly on the functional, and whose real carriers often hop as small polarons."}}, "run_times": {"this_property": ["r²SCAN+rVV10 single point with band energies, 7 runs (24 atoms, 75 k-points, spin-polarised): from 11 min (bands at 1 k-point) to 22 min (bands at 201 k-points) on 16 vCPUs (Intel Xeon), summing to 1.8 h.", "BoltzTraP2, band interpolation and Boltzmann transport (24 atoms, 16 bands, 665 irreducible k-points): 21 s on 4 vCPUs (AMD EPYC).", "Together these used 30 vCPU-hours."]}}